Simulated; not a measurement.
{"formula": "Ba2AgSbO6", "space_group": "I4/m", "property": "large polarons", "method": {"name": "r²SCAN, by Fröhlich's model and Feynman's solution of it, from the band masses, the Born charges and the vibrations at Γ", "program": "dft", "known_error": "In our tests on six simple semiconductors and halides, the electrons' coupling lay within 20% of the value that follows from measurements in five (listed by Devreese, arXiv:cond-mat/0004497) and was half of it in CuCl (whose measured phonon we took from memory), and holes, edges of d or f bands and compounds of Pb, Bi or Po weren't tested."}, "notes": ["Spin–orbit coupling is left out. Where an edge is made of the levels of Sb, other than s levels, it can change that carrier's mass severalfold, and the other values change with the mass.", "Masses are in electron masses, at the polar phonons' energy from each band edge, and α is the Fröhlich coupling. The model leaves out short-range forces, which can trap a carrier whatever its α.", "Here k is in the reciprocal vectors of the cell that is given.", "The remaining notes are on the crystal's structure and ground state.", "In our tests on oxides and fluorides of Cu or Ag that is beyond divalent, the gap in r²SCAN was typically 45 to 65% narrower than HSE06's, which may itself be too wide."], "caution": "Some of these results are doubtful; see the notes after them.", "structure": {"cell": {"a": 5.629, "c": 9.213}, "sites": [["Ag", "2a", 0, 0, 0], ["Ba", "4d", 0, 0.5, 0.25], ["Sb", "2b", 0, 0, 0.5], ["O", "4e", 0, 0, 0.2896], ["O", "8h", 0.201, 0.2992, 0]], "relaxed_in": "r²SCAN", "starting_structure": "a calculated one from the Alexandria database"}, "values": {"electron_frohlich_coupling": 2.31, "electron_polaron_binding_meV": 115, "electron_polaron_mass_m_e": 4.4, "hole_frohlich_coupling": null, "hole_polaron_binding_meV": null, "hole_polaron_mass_m_e": null, "mean_longitudinal_polar_phonon_meV": 48}, "ground_state": {"method": "r²SCAN", "program": "dft", "energy_above_hull_meV_per_atom": 28, "magnetic_order": "none"}, "notes_on_the_results": {"notes": ["ε∞ is 7.41 and ε₀ is 19.4, and 1/ε∞ − 1/ε₀, as a mean over directions, is 0.0854. The longitudinal polar modes that screen most lie between 23 and 82 meV. One mean stands for them only roughly.", "Electrons, at a point near k = (0.26, 0.51, 0.47): the conductivity mass is 2.7, and α uses ⟨√m⟩² = 2.5. Summed over the polar modes, α is 2.31, and with a mean phonon of 48 meV the length √(ħ/2mω) is 5.6 Å. The polaron is bound by 115 meV, and its mass is 4.4. So heavy a carrier, with so short a length, may really be a small polaron, which this model doesn't describe.", "Holes, at the zone-boundary point k = (0, 0, 1): the conductivity mass is 2.3, and α uses ⟨√m⟩² = 2.1. Summed over the polar modes, α is 2.11, and with a mean phonon of 49 meV the length √(ħ/2mω) is 6.1 Å. The polaron is bound by 106 meV, and its mass is 3.6. None of these numbers for the holes counts as a value, since in r²SCAN another valley at the zone-boundary point k = (0.5, 0.5, 0), or a flat stretch of the band, lies within 0.05 eV of their edge, and the model leaves that out.", "Each band within 0.12 eV of an edge is calculated out to 0.4 Å⁻¹ from it, and interpolated smoothly between the calculated directions. The conductivity mass is from the carriers' mean squared speed in those bands, by Boltzmann's weights. Their kT is set to two fifths of the phonons' energy, so that a parabolic band's current would be carried at that energy.", "For the coupling and the range of masses, a band is taken as a parabola in each direction, which understates α and the polaron's mass where it flattens further out. Where it doesn't reach the phonons' energy, the parabola is fitted where it comes nearest to that, and is rough. In the coupling, a split-off band counts by its Boltzmann factor at 300 K, or is left out if it's over 0.04 eV away and flat in some direction. A polaron's mass is the conductivity mass times the factor that Feynman's whole solution gives for the ellipsoid that best fits its band.", "With so narrow a calculated gap, ε∞ and a light band's mass can be far off, and the polarons' values with them."]}, "run_times": {"this_property": ["r²SCAN DFPT Γ-point phonons, permittivity and Born charges with their ground state (10 atoms, 144 k-points, further k-points of its own for the field's response): 29 s on 16 vCPUs (AMD EPYC).", "r²SCAN single point with band energies (10 atoms, 4×4×4 k-mesh, bands at 393 k-points): 9 s on 16 vCPUs (AMD EPYC).", "r²SCAN single point with band energies, 5 runs (10 atoms, 4×4×4 k-mesh): from 7 s (bands at 1 k-point) to 12 s (bands at 49 k-points) on 4 vCPUs (AMD EPYC), summing to 43 s.", "Together these used 13 vCPU-minutes."]}}